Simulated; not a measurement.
{"property": "capture of carriers at a defect's level", "host": "Hf₀.₅Zr₀.₅O₂ in hafnia's polar orthorhombic form, with Hf and Zr in alternate (001) planes", "formula": "HfZrO4", "space_group": "Pc", "defect": "La on a site of Hf next to Mg on a site of Hf", "symbol": "La_Hf–Mg_Hf", "level": "(-1/-2)", "series": ["Capture at the levels of La_Hf–Mg_Hf in Hf₀.₅Zr₀.₅O₂ in hafnia's polar orthorhombic form, with Hf and Zr in alternate (001) planes", "Capture at the (-1/-2) level of La_Hf in Hf₀.₅Zr₀.₅O₂ in hafnia's polar orthorhombic form, with Hf and Zr in alternate (001) planes, alone and with a neighbouring defect", "Capture at the (-1/-2) level of Mg_Hf in Hf₀.₅Zr₀.₅O₂ in hafnia's polar orthorhombic form, with Hf and Zr in alternate (001) planes, alone and with a neighbouring defect"], "method": "Every value is calculated by DFT, and not measured, in our plane-wave PAW DFT code. Each is under its method's name: the screened hybrid HSE06; DD-r²SCAN, which is r²SCAN with a share of 1/ε∞ = 0.205 of unscreened exact exchange; the middle-range hybrid HISS; or plain r²SCAN, whose gap is too narrow. The cell has 144 sites, on r²SCAN's lattice, with one mean-value k-point and smooth cutoffs centred on 510 eV (HSE06 and HISS) and 540 eV (DD-r²SCAN and r²SCAN). Each charge's start came from a search of many sites, shapes and spins in r²SCAN and HSE06, on an earlier build. HSE06 relaxed those starts. To find two states that a downhill path joins, one charge's structure is then given the other charge and relaxed. Each method relaxed both states at those spins, and followed each along the line through the minima, with closed shells kept unpolarised. Lower electronic states were searched for at both minima's structures, and not at the other points. The points take a looser SCF tolerance than the default, which moved a test's energy by under 0.2 meV. Where the carrier leaves its orbital on the defect, the difference of the two curves is extended as a straight line. Levels have Kumagai and Oba's correction (Phys. Rev. B 89, 195205), and count from that method's own band edges. The ions beyond the cell are added, as a second vibration that a point charge displaces, to the relaxation energies, Huang–Rhys factors, light, barriers and cross-sections. Cross-sections follow Alkauskas, Yan and Van de Walle (Phys. Rev. B 90, 075202), on each method's anharmonic curves. All take HSE06's electron–phonon coupling with the bands within 26 meV of the edge, uncorrected for the cell's charge, and a point charge's Sommerfeld factor at HSE06's harmonic mean mass. That analysis is by our own code. There is no spin–orbit coupling, dispersion term, vibrational entropy or narrowing of the gap by vibrations.", "lab_check": {"result": "This kind missed most of the marks that were set before it was compared with measurements. Only its levels passed. The figures are HSE06's, mostly for Si, Ge and GaN, and no gate oxide or silicon nitride was checked.", "levels": "Passed in HSE06 and DD-r²SCAN, and missed in the other two. 55 of 57 were found, and missed by 0.13 eV on average (10% of the gap), and by up to 0.67. DD-r²SCAN's missed by 0.13, HISS's by 0.18 and r²SCAN's by 0.28. Differences within a host missed by 0.14 eV, which is 90% of their mean size, though those over 0.2 eV had the right sign in 93% of pairs. The only three in oxides (Ga₂O₃ and ZnO) were all about 0.4 eV too shallow (34 to 71% of their depth). HSE06's gaps of GaN and AlN are 8% too narrow, and the other hybrids' 5 to 16% too wide. Oxides' gaps may be further off.", "relaxation_energies": "Missed. 20 were too large by 0.17 eV on average (53% of the measured mean), as an offset and not a factor, and the other hybrids' were larger still. In GaN about 0.07 eV of that comes from how the measured ones are defined. Changes within a host were good to 28%, and those over 0.1 eV had the right sign in 96% of pairs. Ten phonon energies were 37% too low, largely as they leave out the ions beyond the cell.", "light": "Missed. All 16 energies were too low, by 0.45 eV on average (17%; DD-r²SCAN's missed by 12% and HISS's by 11%) and by up to 1.3 in ZnO, though changes over 0.2 eV within a host all had the right sign. Ten widths in GaN were within 11% on average, but their order was unreliable.", "cross_sections": "Missed badly. 30 of 44 got a value. The 16 that release under three times their relaxation energy were off by a median factor of 10, and by up to 10⁵. The other 14 were off by a median factor of about 6,000, and by up to 10¹⁰ or more, nearly all too low, as were all 7 at attractive centres.", "barriers": "Missed. The cross-sections' own had a value for only 11, which missed by 0.02 eV on average, or as much as their size. Of the 16 classical barriers on the curves, 8 were under 0.1 eV, and the rest were 0.12 to 2.3 eV. So a high barrier or a small cross-section here doesn't show that the real capture is slow."}, "known_error": "A random sample, of 69 levels of 25 defects, was repeated in HSE06 in a cell about twice as large, at one k-point. In gaps over 2 eV the levels moved by 0.3% of the gap on average, the relaxation energies by 1.5% of their mean and the barriers by 5% of theirs. In narrower gaps those were 1.3%, 7% and 27%, the last mostly in a few cases. Cross-sections typically moved under twofold, but at worst by over 10⁵ (in Ge). By the later, fuller set of those repeats, about one in nine distances between the minima, and one in seven Huang–Rhys factors, moved by 10% or more. Searching 26 crossings in all coordinates changed their barriers by about 20% of their mean, and lowered 5 by over 0.1 eV. In a small cell, VASP's HSE06 repeated 172 sums of the two relaxation energies to 0.3% of their mean in the wider gaps, and to 0.5% in the narrower. In one more it ended in another electronic state, and was 55% higher. A barrier that rests on an extended curve is rough. Searching 61 defects again, with three times the random moves, found a lower state at 7 of their 183 stable charges (4%).", "definitions": "Q is the mass-weighted distance along the straight line from the higher charge's minimum (x = 0) to the lower's (x = 1). A charge's relaxation energy is its energy at the other's structure above its own minimum. Its phonon energy is from the cell's curvature along Q about that minimum, and its Huang–Rhys factor counts the phonons in its relaxation. A barrier on the curves is the least classical energy at which the two states meet, with the carrier at its band's edge. Tunnelling or a crossing off the line can make a real activation energy far lower, and a repulsive centre's field adds to it. Marcus's is (released − λ)²/4λ, for the mean relaxation energy λ, where the two are within twofold. A capture is inverted if it releases more than the final charge's relaxation energy. Light's energies are vertical ones, between the level and that band's edge. They're given where they lie in the gap and both charges keep the carrier on the defect, and don't show that it glows. A width is at half height, for a Gaussian. It takes one vibration along the line for all those in the cell, and so is narrower than they would give wherever soft and stiff ones both take part. A cross-section is for direct capture by many phonons alone, into one final structure, and is the coefficient over √(3kT/m), with the density-of-states mass. It leaves out capture through excited or hydrogen-like states, other vibrations, Auger capture and light, so a real one can be far larger. The carrier is taken to be in its band, though many oxides trap holes by themselves. A host's atom between the sites, with an empty site beside it, has sometimes just swung aside by about 1 Å, with its bonds whole. A small v is a vacancy.", "notes_with_values_in_HSE06_unless_they_name_another_method": ["In this host HSE06 traps a hole with no defect, about 0.35 eV from its band's edge. So a defect binds one only by as much as its level is deeper than that.", "Some of these results are doubtful; see the notes after them."], "band_gap_eV": {"HSE06": 5.62, "DD-r²SCAN": 6.33, "HISS": 6.49, "r²SCAN": 4.47}, "level_above_valence_band_eV": {"HSE06": 2.03, "DD-r²SCAN": 2.19, "HISS": 2.58, "r²SCAN": 1.01}, "distance_between_the_minima_u½Å": {"HSE06": 3.43, "DD-r²SCAN": 3.72, "HISS": 4.31, "r²SCAN": 3.35}, "longest_move_of_an_atom_Å": {"HSE06": 0.53, "DD-r²SCAN": 0.55, "HISS": 0.64, "r²SCAN": 0.49}, "part_of_each_relaxation_energy_from_ions_beyond_the_cell_eV": 0.29, "states": [{"charge": -1, "net_spin_μB": 0, "structure_in_HSE06": "One Mg lies 0.31 Å from a 7-fold site of Hf, with 7 O at 2.00 to 2.41 Å. One La lies on a 7-fold site of Hf, with 8 O at 2.20 to 3.02 Å. Those two atoms are 3.93 Å apart. Of the host's other atoms, these have drawn together: O–O from 2.72 to 1.46 Å.", "relaxation_is_a_rough_one_from_an_extended_curve_in": "r²SCAN", "relaxation_energy_eV": {"HSE06": 2.6, "DD-r²SCAN": 2.75, "HISS": 3.66, "r²SCAN": 1.65}, "phonon_energy_meV": {"HSE06": 82, "DD-r²SCAN": 79, "HISS": 87, "r²SCAN": 75}, "Huang_Rhys_factor": {"HSE06": 32.0, "DD-r²SCAN": 35.0, "HISS": 42.0, "r²SCAN": 22.0}}, {"charge": -2, "net_spin_μB": 1, "structure_in_HSE06": "One Mg lies on a 7-fold site of Hf, with 7 O at 2.01 to 2.58 Å. One La lies on a 7-fold site of Hf, with 8 O at 2.21 to 3.01 Å. Those two atoms are 3.85 Å apart.", "relaxation_is_a_rough_one_from_an_extended_curve_in": "HSE06 and HISS", "relaxation_energy_eV": {"HSE06": 4.03, "DD-r²SCAN": 4.04, "HISS": 4.53, "r²SCAN": 3.61}, "phonon_energy_meV": {"HSE06": 40, "DD-r²SCAN": 36, "HISS": 32, "r²SCAN": 39}, "Huang_Rhys_factor": {"HSE06": 97.0, "DD-r²SCAN": 110.0, "HISS": 140.0, "r²SCAN": 90.0}}], "electron_capture": {"reaction": "La_Hf–Mg_Hf(-1) + e⁻ → La_Hf–Mg_Hf(-2)", "centre": "repulsive", "energy_released_eV": {"HSE06": 3.59, "DD-r²SCAN": 4.14, "HISS": 3.92, "r²SCAN": 3.46}, "barrier_rests_on_an_extended_curve_in": "HSE06, DD-r²SCAN, HISS and r²SCAN", "barrier_on_the_curves_eV": {"HSE06": 0.02, "DD-r²SCAN": 0.0, "HISS": 0.03, "r²SCAN": 0.0}, "Marcus's_barrier_eV": {"HSE06": 0.01, "DD-r²SCAN": 0.04, "HISS": 0.0}, "emitted_light_eV": {"DD-r²SCAN": 0.1}, "no_cross_section": "No usable electron–phonon coupling was obtained."}, "hole_capture": {"reaction": "La_Hf–Mg_Hf(-2) + h⁺ → La_Hf–Mg_Hf(-1)", "centre": "attractive", "energy_released_eV": {"HSE06": 2.03, "DD-r²SCAN": 2.19, "HISS": 2.58, "r²SCAN": 1.01}, "barrier_on_the_curves_eV": {"DD-r²SCAN": 0.09}, "Marcus's_barrier_eV": {"HSE06": 0.12, "DD-r²SCAN": 0.11, "HISS": 0.14}, "absorbed_light_that_frees_the_carrier_eV": {"DD-r²SCAN": 6.24}, "no_cross_section": "No usable electron–phonon coupling was obtained."}, "agreement_between_methods": {"the_level_lies": {"in the gap's lower half": "HSE06, DD-r²SCAN, HISS and r²SCAN"}, "the_lower_barrier_on_the_curves_is": {"the electron's": "HSE06, DD-r²SCAN, HISS and r²SCAN"}, "the_electron's_capture_is": {"not inverted": "HSE06, HISS and r²SCAN", "inverted": "DD-r²SCAN"}, "the_hole's_capture_is": {"not inverted": "HSE06, DD-r²SCAN, HISS and r²SCAN"}, "range_of_λ_among_the_hybrids_as_percent_of_its_mean": 22}, "atoms_in_HSE06": {"orbital_that_takes_the_carrier": "By Löwdin's projections at x = 0.4 and one k-point, which can make like atoms differ, it has 44% on O2 (mostly p) and 39% on O7 (mostly p), and 2% on the half of the atoms that is furthest from the defect.", "bonds_and_near_distances_that_change_most_Å_from_-1_to_-2": ["O7–O2 1.465 → 2.273", "O2–La1 3.001 → 2.502", "Zr1–O7 2.366 → 2.151", "Zr2–O7 2.891 → 3.098", "O11–Mg1 2.408 → 2.583", "O7–Hf1 2.180 → 2.044"], "columns": "atom | place at x = 0, in Å from the defect's middle | move to x = 1, in Å | moments at x = 0 and 1, in μB | Bader charges likewise", "nearest_atoms": ["Mg1 | 1.35 1.42 0.07 | 0.08 -0.17 -0.02 | 0.00 0.00 | 1.76 1.77", "La1 | -1.35 -1.42 -0.07 | 0.00 0.01 0.00 | 0.00 0.03 | 2.18 2.18", "O1 | -0.12 2.20 1.17 | 0.02 -0.03 -0.03 | 0.00 0.00 | -1.43 -1.42", "O2 | 1.30 -0.30 -0.94 | -0.53 -0.08 0.02 | 0.00 0.60 | -0.78 -1.03", "O3 | 2.58 2.59 1.19 | 0.01 -0.03 -0.01 | 0.00 0.00 | -1.43 -1.42", "O4 | 2.44 2.53 -1.41 | -0.01 0.04 0.01 | 0.00 0.00 | -1.43 -1.42", "O5 | -2.23 0.41 -0.93 | -0.03 -0.01 -0.03 | 0.00 0.00 | -1.36 -1.36", "O6 | 1.88 0.18 1.83 | 0.01 -0.02 0.01 | 0.00 0.00 | -1.37 -1.39", "O7 | 2.74 -0.05 -0.91 | 0.26 0.13 0.02 | 0.00 0.30 | -0.80 -1.22", "O8 | -2.78 -2.63 1.24 | 0.00 -0.01 0.01 | 0.00 0.01 | -1.37 -1.37", "O9 | -0.71 -0.48 1.98 | -0.01 -0.02 0.03 | 0.00 0.00 | -1.35 -1.35", "O10 | -0.10 -2.90 -1.45 | -0.04 -0.07 0.00 | 0.00 0.00 | -1.40 -1.39", "O11 | -0.33 2.25 -1.44 | -0.04 0.04 -0.04 | 0.00 0.00 | -1.39 -1.37", "O12 | 0.02 -2.94 1.24 | 0.00 -0.01 0.01 | 0.00 0.00 | -1.38 -1.38", "Zr1 | 3.59 1.22 -2.71 | -0.01 -0.05 0.07 | 0.00 0.01 | 2.73 2.74", "Zr2 | 1.11 -1.57 -2.75 | -0.05 0.04 0.06 | 0.00 0.00 | 2.72 2.73", "Hf1 | 3.99 -1.64 -0.09 | -0.03 0.09 -0.03 | 0.00 0.01 | 2.77 2.77", "O13 | 5.57 -0.47 -0.87 | 0.11 -0.03 0.01 | 0.00 0.02 | -1.39 -1.38"]}, "curves_in_HSE06": {"columns": "x | Q in u½Å | the cell's energy in eV above its own minimum, of La_Hf–Mg_Hf(-1) | of La_Hf–Mg_Hf(-2). Brackets mark a point that the curve leaves out, as one charge's electrons are changing their state there or before it, and a dash one that wasn't obtained.", "points": ["-0.40 | -1.38 | 2.666 | –", "-0.32 | -1.10 | 1.452 | –", "-0.23 | -0.78 | 0.631 | –", "-0.16 | -0.54 | 0.265 | (4.012)", "0.00 | 0.00 | 0.000 | (3.553)", "0.20 | 0.69 | 0.264 | 2.196", "0.40 | 1.37 | 0.818 | 1.085", "0.60 | 2.06 | 1.429 | 0.426", "0.80 | 2.74 | 1.950 | 0.096", "1.00 | 3.43 | 2.312 | 0.000", "1.24 | 4.24 | (2.599) | 0.117", "1.54 | 5.29 | (2.960) | 0.593", "1.84 | 6.30 | (3.499) | 1.298", "2.26 | 7.76 | – | 2.976"]}, "host_crystal": {"primitive_cell_Å": ["0.0000 5.0511 0.0000", "-0.0077 0.0000 5.0781", "5.2654 0.0000 -0.0080"], "supercell_matrix": [[-2, 1, -1], [1, -2, -1], [-1, -2, 1]], "nearest_image_Å": 12.5, "means_over_directions_in_r²SCAN": {"optical_permittivity": 4.88, "static_permittivity": 23.6, "mean_longitudinal_optical_phonon_meV": 83}, "masses_of_one_band_and_valley_in_HSE06": {"electron": {"density_of_states": 1.8, "harmonic_mean": 1.8}, "hole": {"density_of_states": 2.5, "harmonic_mean": 1.7}}}, "notes_on_the_results": {"notes_with_values_in_HSE06_unless_they_name_another_method": ["At the other charge's structure La_Hf–Mg_Hf(-1) has a lower electronic state than the one whose values are given: by 0.52 eV in HSE06 (net spin 2 μB), 0.85 eV in DD-r²SCAN (net spin 2 μB) and 1.31 eV in HISS (net spin 2 μB).", "This La_Hf–Mg_Hf(-2) lies 0.03 eV above the lowest that was found at that charge. The level between the two charges' lowest states is at 2.00 eV from the valence band's edge.", "La_Hf–Mg_Hf(-2) is never the lowest charge (a negative U), by at least 0.27 eV: -1 and -3 are equal at 1.73 eV from the valence band's edge.", "In DD-r²SCAN and r²SCAN the carrier changes its orbital on the defect between the minima. The curves keep to one orbital, so barriers beyond that change are less sure.", "In HISS an atom moves by over 0.6 Å, so one straight vibration describes the change only roughly."]}, "run_times": ["HSE06 relaxation and search for lower electronic states in our DFT code, 3 runs (144 atoms): 29 to 49 s each on one H100.", "HSE06 in our DFT code: both charges' relaxations, the points of both curves, and the searches for lower electronic states (144 atoms): 330 s on one H100.", "HSE06 relaxation of the perfect supercell, and band edges in the primitive cell, in our DFT code (144 atoms): 24 s on one H200.", "HSE06 electron–phonon couplings with the band edges in our DFT code (144 atoms): 62 s on one H100.", "DD-r²SCAN in our DFT code: both charges' relaxations, the points of both curves, and the searches for lower electronic states (144 atoms): 380 s on one H100.", "DD-r²SCAN relaxation of the perfect supercell, and band edges in the primitive cell, in our DFT code (144 atoms): 24 s on one H200.", "HISS in our DFT code: both charges' relaxations, the points of both curves, and the searches for lower electronic states (144 atoms): 383 s on one H100.", "HISS relaxation of the perfect supercell, and band edges in the primitive cell, in our DFT code (144 atoms): 34 s on one H200.", "r²SCAN in our DFT code: both charges' relaxations, the points of both curves, and the searches for lower electronic states (144 atoms): 944 s on 32 vCPUs (Intel Xeon 6975P-C).", "r²SCAN relaxation of the perfect supercell, and band edges in the primitive cell, in our DFT code (144 atoms): 17 s on 32 vCPUs (AMD EPYC)."]}